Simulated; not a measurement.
{"material": "amorphous SiO₂/largely crystalline HfO₂ with an oxide layer of 75% Lu and 25% Rb", "family": "dipole layers between amorphous silica and largely crystalline hafnia", "design": {"dopant": "Rb", "codopant": "Lu", "share": 75}, "added_cations_1e14_per_cm2": {"Lu": 5.44, "Rb": 1.81}, "method": "Learned potentials made this structure. NEP89 quenched the two films, and PET-MAD relaxed them, and then, with every mass set to 25 u, melted the middle of the stack at 5000 K, held it at 3200 K for 4.5 ps, cooled it to 1400 K in 9 ps and then to 100 K, and relaxed it. r²SCAN at 500 eV (PAW, Γ point, dipole correction) then relaxed it for up to 12 steps, towards 0.12 eV/Å. Atoms tagged 0 stayed where the potentials put them, and those tagged 2 moved as one body. The undoped stacks' and crystalline oxides' values were calculated beforehand in the DFT code, with the same PAW files. A threshold shift is the vacuum step of a blank, which is the same stack with a layer of HfO₂, less this stack's.", "check_against_measurements": "This method missed its check: for six elements, differences between mean shifts were 0.32 V off, where 0.25 was allowed and predicting no change gives 0.44. That supports a large change's direction, and not its size. The other quantities are unchecked. No measured shift was compared for Lu. No measured shift was compared for Rb.", "limits": "There is no silicon channel, gate metal or fixed charge, and the layer was put at the interface by hand. The potentials have no explicit long-range electrostatics. PET-MAD's energies favour large dipoles more than r²SCAN's do, so it probably exaggerates differences between layers. The slab's free faces can set its gap. The melt's height is fixed by an assumed volume for each oxide, which the added thickness mostly repeats.", "note": "This is one small glass. Its step scatters from glass to glass by 0.6 to 1.2 V, depending on the layer, so only the mean of many is a prediction. A state's shares are as the DFT code divides it among the atoms, and another division would give other shares.", "zero_of_the_shifts": "The blank only adds HfO₂ to HfO₂, which should shift nothing, yet its vacuum step lies 0.26 ± 0.05 V from that of the stack with no layer, for an unknown cause. So the zero of these shifts is unsure by about that much, and those from the blank were mostly more negative than the measured ones.", "threshold_shift_of_all_cells_V": {"mean": -0.663, "standard_error": 0.092, "cells": 127, "mean_from_the_stack_with_no_layer": -0.401}, "r2SCAN": {"vacuum_step_hafnia_less_silica_eV": 0.071, "slab_gap_eV": 3.451, "highest_filled_state_shares": {"Si": 0.0, "O": 0.94, "Hf": 0.05, "Lu": 0.0, "Rb": 0.0}, "lowest_empty_state_shares": {"Si": 0.15, "O": 0.62, "Hf": 0.02, "Lu": 0.19, "Rb": 0.02}, "threshold_shift_V": -1.464, "largest_force_left_eV_per_angstrom": 0.076, "dopants": {"Lu": {"effective_coordination_number": 5.28, "oxygen_bond_angstrom": 2.239, "share_of_its_oxygens_on_Si": 0.54, "share_of_its_oxygens_on_Hf": 0.54}, "Rb": {"effective_coordination_number": 7.53, "oxygen_bond_angstrom": 3.015, "share_of_its_oxygens_on_Si": 0.73, "share_of_its_oxygens_on_Hf": 0.4}}, "Si_O_Si_bridges": 40, "oxygens_on_one_Si": 16, "O_O_bonds": 0}, "structure_from_the_learned_potentials": {"cell_angstrom": [10.5, 10.5, 29.0], "elements": "Si O O O O O O O O O Si Si O Si O O O O O Si O O Si Si Si O O Si O O O O O Si Si Si Si O O O Si O Si O O Si O Si O O O O O O O Si Si O O Si O Si Si O O Si O O O O O Si Hf Hf O Hf Hf O O O Hf O Hf O O O O O O O O O O O Hf Hf O O O O O O O O O O O Hf O O O Hf O Hf Hf O Hf O O Hf O Hf Hf O O Hf O O Hf O O Hf Hf O Hf O O O Hf O Hf O O Hf Lu Lu O Rb Lu O Lu O Lu Lu O O O Rb O O O O", "tags": "010010000000111110100001100110100011110101010110101010110010011000011110111212122212222222211122112221121221121212111212122211122111212111121221111111111111111111", "positions_angstrom": [[1.001, 0.464, 6.172], [0.837, 9.059, 9.956], [0.733, 9.462, 5.545], [10.414, 1.648, 5.83], [0.827, 2.932, 10.656], [9.079, 9.995, 8.509], [3.467, 5.588, 7.384], [7.79, 6.24, 5.184], [2.524, 7.428, 5.559], [0.857, 7.606, 7.496], [3.625, 1.691, 6.635], [9.263, 5.832, 5.766], [8.469, 2.669, 10.242], [6.611, 5.034, 15.02], [5.694, 4.592, 11.138], [2.624, 6.531, 14.372], [8.683, 8.515, 12.741], [1.061, 4.887, 7.733], [2.081, 1.7, 15.889], [0.24, 6.236, 8.126], [2.949, 3.075, 7.122], [9.174, 3.035, 7.863], [0.988, 7.881, 5.894], [3.663, 5.622, 15.151], [2.191, 3.754, 10.917], [4.939, 6.402, 5.235], [7.831, 2.153, 5.806], [9.917, 2.145, 10.962], [0.105, 6.226, 9.737], [4.55, 7.909, 7.316], [5.069, 2.286, 9.737], [6.599, 3.22, 7.863], [0.977, 0.293, 7.777], [2.572, 4.368, 7.996], [6.577, 5.764, 10.367], [0.124, 10.177, 9.08], [0.329, 5.944, 11.319], [7.529, 9.093, 10.379], [10.41, 6.859, 5.174], [6.037, 8.947, 12.58], [3.802, 6.824, 6.351], [7.648, 4.883, 9.523], [9.294, 2.764, 6.24], [7.218, 6.722, 11.504], [5.089, 1.95, 5.968], [7.347, 8.378, 11.829], [2.906, 4.152, 9.527], [7.906, 3.385, 8.84], [9.469, 2.225, 12.493], [3.947, 0.714, 7.869], [5.987, 2.263, 12.196], [9.305, 6.053, 7.391], [10.295, 0.661, 10.448], [6.349, 5.993, 7.346], [1.744, 5.146, 11.577], [5.036, 3.057, 11.158], [7.565, 9.588, 8.839], [6.233, 4.165, 5.409], [5.155, 5.546, 14.444], [6.339, 5.727, 5.739], [6.504, 0.295, 8.614], [4.989, 0.727, 9.131], [1.977, 3.268, 16.28], [2.498, 0.951, 5.724], [7.126, 8.416, 7.82], [6.422, 2.822, 6.276], [9.533, 4.225, 5.514], [0.543, 7.29, 12.201], [5.634, 6.827, 9.565], [3.467, 3.092, 11.702], [4.552, 10.292, 10.326], [5.906, 7.376, 8.051], [1.898, 2.824, 19.754], [7.132, 0.211, 18.293], [1.322, 1.147, 18.895], [8.76, 7.017, 23.397], [5.145, 8.418, 19.749], [1.756, 8.271, 21.813], [3.59, 9.599, 20.153], [1.76, 0.296, 22.008], [3.509, 9.683, 22.297], [5.259, 8.271, 21.815], [7.12, 5.425, 18.382], [0.012, 5.867, 23.821], [3.509, 3.06, 23.768], [8.759, 5.544, 22.011], [0.009, 8.307, 23.77], [5.258, 3.02, 21.812], [7.005, 3.059, 23.767], [7.008, 8.309, 23.773], [3.51, 0.62, 23.821], [0.963, 9.323, 14.385], [3.614, 1.72, 19.861], [3.882, 6.386, 16.575], [3.509, 4.432, 22.297], [0.009, 9.682, 22.299], [8.641, 4.091, 17.946], [2.373, 3.56, 17.865], [0.01, 3.058, 23.766], [7.008, 0.62, 23.826], [1.76, 3.022, 21.812], [7.067, 9.515, 20.164], [6.818, 1.784, 19.536], [3.51, 5.869, 23.824], [6.759, 7.076, 19.425], [8.758, 8.271, 21.815], [5.261, 0.295, 22.007], [8.585, 8.097, 19.708], [4.807, 1.827, 17.612], [5.258, 5.546, 22.008], [3.91, 6.981, 19.364], [7.009, 9.682, 22.301], [10.263, 9.319, 20.135], [1.761, 7.016, 23.395], [5.149, 2.921, 19.557], [9.61, 5.166, 12.058], [10.225, 5.461, 17.195], [8.758, 0.295, 22.012], [5.261, 4.512, 18.217], [5.26, 1.767, 23.395], [9.102, 6.495, 18.613], [8.759, 1.767, 23.397], [5.259, 7.017, 23.397], [7.008, 5.87, 23.821], [5.377, 9.619, 18.128], [10.462, 10.269, 18.454], [9.059, 1.29, 18.53], [0.01, 0.619, 23.822], [1.76, 1.768, 23.395], [1.392, 9.336, 17.531], [3.429, 4.283, 20.124], [3.354, 5.506, 18.332], [7.008, 4.432, 22.296], [0.036, 3.751, 20.043], [0.01, 4.432, 22.296], [10.174, 6.714, 15.665], [7.079, 4.249, 20.12], [0.521, 3.922, 16.124], [8.696, 2.939, 19.609], [1.762, 5.546, 22.005], [5.569, 1.847, 15.807], [3.505, 8.31, 23.767], [8.758, 3.021, 21.813], [2.506, 0.098, 14.701], [7.894, 3.595, 12.569], [9.437, 6.741, 13.68], [6.981, 0.658, 16.326], [3.654, 7.264, 11.847], [3.292, 0.12, 18.309], [2.712, 10.247, 12.65], [0.689, 9.423, 12.12], [7.766, 5.331, 13.908], [1.762, 7.83, 16.006], [4.833, 0.175, 12.366], [3.187, 4.058, 15.447], [6.584, 3.401, 14.985], [8.611, 9.271, 18.033], [5.964, 8.47, 15.578], [3.358, 9.364, 15.872], [1.466, 6.181, 17.738], [4.524, 0.9, 14.422], [7.001, 5.797, 16.375]]}, "structure_after_r2SCAN": {"cell_angstrom": [10.5, 10.5, 29.0], "elements": "Si O O O O O O O O O Si Si O Si O O O O O Si O O Si Si Si O O Si O O O O O Si Si Si Si O O O Si O Si O O Si O Si O O O O O O O Si Si O O Si O Si Si O O Si O O O O O Si Hf Hf O Hf Hf O O O Hf O Hf O O O O O O O O O O O Hf Hf O O O O O O O O O O O Hf O O O Hf O Hf Hf O Hf O O Hf O Hf Hf O O Hf O O Hf O O Hf Hf O Hf O O O Hf O Hf O O Hf Lu Lu O Rb Lu O Lu O Lu Lu O O O Rb O O O O", "tags": "010010000000111110100001100110100011110101010110101010110010011000011110111212122212222222211122112221121221121212111212122211122111212111121221111111111111111111", "positions_angstrom": [[1.001, 0.464, 6.172], [0.775, 8.978, 9.91], [0.733, 9.462, 5.545], [10.414, 1.648, 5.83], [0.769, 2.877, 10.62], [9.079, 9.995, 8.509], [3.467, 5.588, 7.384], [7.79, 6.24, 5.184], [2.524, 7.428, 5.559], [0.857, 7.606, 7.496], [3.625, 1.691, 6.635], [9.263, 5.832, 5.766], [8.431, 2.613, 10.22], [6.281, 4.885, 14.825], [5.631, 4.554, 11.098], [2.316, 6.386, 14.114], [8.514, 8.569, 12.736], [1.061, 4.887, 7.733], [1.634, 1.534, 15.637], [0.24, 6.236, 8.126], [2.949, 3.075, 7.122], [9.174, 3.035, 7.863], [0.988, 7.881, 5.894], [3.297, 5.424, 14.908], [2.126, 3.705, 10.904], [4.939, 6.402, 5.235], [7.831, 2.153, 5.806], [9.869, 2.083, 10.943], [0.044, 6.147, 9.722], [4.55, 7.909, 7.316], [5.031, 2.273, 9.7], [6.599, 3.22, 7.863], [0.977, 0.293, 7.777], [2.572, 4.368, 7.996], [6.551, 5.73, 10.379], [0.122, 10.146, 9.063], [0.175, 5.794, 11.306], [7.486, 9.11, 10.374], [10.41, 6.859, 5.174], [5.843, 8.889, 12.493], [3.802, 6.824, 6.351], [7.631, 4.871, 9.524], [9.294, 2.764, 6.24], [7.182, 6.731, 11.496], [5.089, 1.95, 5.968], [7.207, 8.392, 11.8], [2.866, 4.15, 9.536], [7.906, 3.385, 8.84], [9.419, 2.052, 12.472], [3.947, 0.714, 7.869], [5.892, 2.173, 12.152], [9.305, 6.053, 7.391], [10.273, 0.615, 10.411], [6.349, 5.993, 7.346], [1.625, 5.068, 11.581], [4.976, 3.024, 11.128], [7.565, 9.588, 8.839], [6.233, 4.165, 5.409], [4.807, 5.3, 14.234], [6.339, 5.727, 5.739], [6.504, 0.295, 8.614], [4.987, 0.716, 9.116], [1.541, 3.1, 16.014], [2.498, 0.951, 5.724], [7.126, 8.416, 7.82], [6.422, 2.822, 6.276], [9.533, 4.225, 5.514], [0.265, 7.17, 12.14], [5.628, 6.808, 9.556], [3.405, 3.024, 11.671], [4.496, 10.25, 10.259], [5.906, 7.376, 8.051], [1.463, 2.59, 19.506], [6.735, -0.01, 18.09], [0.888, 0.918, 18.658], [8.326, 6.763, 23.15], [4.738, 8.199, 19.512], [1.322, 8.018, 21.565], [3.166, 9.35, 19.9], [1.325, 0.043, 21.76], [3.074, 9.43, 22.049], [4.824, 8.018, 21.567], [6.714, 5.205, 18.171], [-0.422, 5.614, 23.573], [3.074, 2.807, 23.52], [8.325, 5.291, 21.764], [-0.425, 8.053, 23.522], [4.823, 2.767, 21.564], [6.571, 2.806, 23.52], [6.574, 8.056, 23.525], [3.076, 0.367, 23.574], [0.666, 9.158, 14.246], [3.185, 1.499, 19.613], [3.476, 6.176, 16.342], [3.075, 4.178, 22.049], [-0.425, 9.428, 22.052], [8.23, 3.868, 17.712], [1.919, 3.349, 17.604], [-0.425, 2.805, 23.518], [6.574, 0.366, 23.578], [1.325, 2.768, 21.564], [6.658, 9.293, 19.92], [6.406, 1.562, 19.316], [3.075, 5.616, 23.576], [6.355, 6.86, 19.187], [8.324, 8.018, 21.567], [4.827, 0.042, 21.76], [8.172, 7.874, 19.47], [4.428, 1.634, 17.398], [4.824, 5.292, 21.761], [3.536, 6.739, 19.116], [6.574, 9.429, 22.054], [9.844, 9.096, 19.879], [1.326, 6.763, 23.147], [4.728, 2.693, 19.326], [9.456, 4.977, 11.999], [9.836, 5.263, 16.99], [8.324, 0.042, 21.765], [4.862, 4.277, 17.952], [4.825, 1.514, 23.148], [8.693, 6.266, 18.391], [8.324, 1.514, 23.149], [4.824, 6.764, 23.15], [6.573, 5.617, 23.574], [4.98, 9.414, 17.903], [10.05, 10.029, 18.198], [8.646, 1.054, 18.323], [-0.425, 0.366, 23.574], [1.326, 1.515, 23.147], [1.022, 9.118, 17.314], [3.003, 4.051, 19.864], [2.961, 5.271, 18.105], [6.573, 4.179, 22.049], [-0.389, 3.532, 19.794], [-0.424, 4.179, 22.048], [9.832, 6.572, 15.502], [6.653, 4.017, 19.875], [0.09, 3.761, 15.812], [8.277, 2.711, 19.373], [1.327, 5.293, 21.757], [5.269, 1.734, 15.658], [3.071, 8.057, 23.519], [8.324, 2.768, 21.565], [2.2, -0.075, 14.562], [7.773, 3.342, 12.684], [9.114, 6.646, 13.541], [6.629, 0.486, 16.115], [3.432, 7.26, 11.617], [2.882, -0.109, 18.083], [2.483, 10.079, 12.529], [0.392, 9.301, 12.076], [7.46, 5.224, 13.75], [1.442, 7.611, 15.827], [4.588, 0.1, 12.306], [2.765, 3.878, 15.183], [6.387, 3.248, 14.814], [8.195, 9.034, 17.782], [5.614, 8.281, 15.431], [3.038, 9.19, 15.732], [1.076, 5.961, 17.526], [4.191, 0.81, 14.311], [6.61, 5.664, 16.18]]}, "run_times": ["melt and quench of 2 cells with the learned potential PET-MAD, 64 runs (162 atoms): 2,003 to 5,338 s each on 4 vCPUs (AMD EPYC, Intel Xeon).", "r²SCAN relaxation, 128 runs (162 atoms): 145 to 901 s each on 16 vCPUs (AMD EPYC, Intel Xeon).", "HSE06 single point, 4 runs (162 atoms): 586 to 920 s each on 16 vCPUs (AMD EPYC, Intel Xeon)."]}